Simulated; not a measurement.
{"series": "Au on Si's site in different crystals, at a charge of +1, as a scatterer of heat", "what_changes": "the host, in order of its own conductivity", "about": "These values are gathered from the members' own records, and the series may have further members that aren't given here. A pair of members is compared in the methods that have both. The methods disagree on it if two put it in opposite orders, each by more than any stated margin, and it's otherwise too close to tell if one is within that margin. Signs are counted likewise. A percentage is null where the mean size is within the margin. Agreement between methods doesn't show that they're right.", "quantities": [{"quantity": "the thermal resistivity that 1e20 defects per cm³ add at 300 K, in m K/kW", "methods_and_checks": ["Each value is from VASP's force constants in that method, our T-matrix for one defect, and phono3py's Boltzmann equation, with our own sum over the three lowest branches. HSE06 and PBEsol take part of their force constants from r²SCAN, so the three aren't independent. Scattering by free carriers is left out, and for dopants that give them the measured added resistivity is typically four times r²SCAN's. For other impurities r²SCAN's is typically off by a factor of 1.6, either way. Both missed our pass mark of 1.5. Defects nearly always lower the conductivity, so the tally of signs says little here."], "members": [{"member": "ordered SiGe", "note": "It's rough in r²SCAN, for a reason that its own record gives.", "r²SCAN": 39.5}, {"member": "Si", "note": "It's rough in r²SCAN, for a reason that its own record gives.", "r²SCAN": 29.4}]}, {"quantity": "the fall in the conductivity, as a mean over directions, at 300 K with 1e20 defects per cm³, in per cent", "methods_and_checks": ["Each value is from VASP's force constants in that method, our T-matrix for one defect, and phono3py's Boltzmann equation, with our own sum over the three lowest branches. HSE06 and PBEsol take part of their force constants from r²SCAN, so the three aren't independent. Scattering by free carriers is left out, and for dopants that give them the measured added resistivity is typically four times r²SCAN's. For other impurities r²SCAN's is typically off by a factor of 1.6, either way. Both missed our pass mark of 1.5. Defects nearly always lower the conductivity, so the tally of signs says little here."], "members": [{"member": "ordered SiGe", "note": "It's rough in r²SCAN, for a reason that its own record gives.", "r²SCAN": 83.5}, {"member": "Si", "note": "It's rough in r²SCAN, for a reason that its own record gives.", "r²SCAN": 82.3}]}, {"quantity": "the guest's mean stiffness against being moved alone, as a change in per cent from that of the atom that it replaces", "methods_and_checks": ["Each value is from VASP's force constants in that method, our T-matrix for one defect, and phono3py's Boltzmann equation, with our own sum over the three lowest branches. HSE06 and PBEsol take part of their force constants from r²SCAN, so the three aren't independent. Scattering by free carriers is left out, and for dopants that give them the measured added resistivity is typically four times r²SCAN's. For other impurities r²SCAN's is typically off by a factor of 1.6, either way. Both missed our pass mark of 1.5."], "members": [{"member": "ordered SiGe", "note": "It's rough in r²SCAN, for a reason that its own record gives.", "r²SCAN": -33.0}, {"member": "Si", "note": "It's rough in r²SCAN, for a reason that its own record gives.", "r²SCAN": -30.0}]}]}